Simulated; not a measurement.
{"material": "A free film of α (corundum, R-3c) Al2O3 with (0001) faces, 8 layers of cations thick, at its crystal's own lattice, with 2 × (HF taken up) on each face of the cell", "series": ["A free film of α (corundum, R-3c) Al2O3 with (0001) faces, 8 layers of cations thick, at its crystal's own lattice, with both faces ended alike. What changes is the ending.", "A free film of α (corundum, R-3c) Al2O3 with (0001) faces, 8 layers of cations thick, at its crystal's own lattice, with n × (HF taken up) on each face of the cell. What changes is the number n."], "method": "Plane-wave PAW DFT in VASP 6.6.1, with static nuclei and a 600 eV cutoff, on a neutral periodic film of Al16O24F4H4 with 14 Å of vacuum and a dipole correction. It was cut from the crystal's r²SCAN+rVV10 structure (indexed on a cell of 4.750, 4.750 and 12.963 Å at 90.0°, 90.0° and 120.0°), with a face of 4.750 × 4.750 Å at 60.0°. Energies are on a 3×3 k-mesh. Levels are on a 4×4 one with Γ, which can miss a band's edge, and so are HSE06's energies, as differences from r²SCAN+rVV10's. One-shot HSE06 is HSE06's energy and levels on r²SCAN+rVV10's orbitals, without self-consistency. There is no vibrational energy, substrate or electrode. The learned potential PET-MAD, with an electrostatic term of ours, relaxed 947 arrangements of a face on 2 cuts of the crystal, with the inside held, and then 80 whole films. It also relaxed 2 starts made from the forms that like films take at another thickness or strain, in a smaller cell or in a like compound. With steps from PET-MAD, r²SCAN+rVV10 relaxed 3 structures, and this is the lowest that keeps the phase. The others ended +0.01 and +0.04 eV from it. No larger cell was searched, and no other phase unless this film or a like one fell into it. Every atom was free, with no symmetry. The other functionals' values are single points on that structure and on its crystal's. By our own marks, a film keeps its phase if at most a twentieth of its middle layers' bonds break, as few are new, and as vectors they lie within 0.35 Å of the crystal's on average. A bond that moves by over 1.2 Å counts as broken.", "known_errors": ["We have no measured energy for this sort of ending.", "The crystals' ionisation energies in HSE06, one-shot or self-consistent, against 9 from photoemission on oxides and GaN: 7% off on average (our mark is 10%), and 3 are too large in size; the changes between them are 71% off (mark 50%), and 24 of 27 go the right way. This missed our marks.", "A search with twice the effort, from another seed, found a lower form, by over 0.02 J/m², in 3 of 34 films with an ending or moved ions that keep their phase. The largest gain was 0.09 J/m², or 8% of their mean surface energy.", "The records give the forms so found, but a film with no such start may have missed as much.", "With hydrogen on the faces, the levels depend on which of several nearly tied arrangements is lowest. In 33 of our first 94 watered films with several forms, those within 0.1 eV of each other differed by over 0.5 eV in the vacuum's step, and by up to 1.9 eV, or 30% of an ionisation energy.", "In PBEsol, Quantum ESPRESSO's energies for each area differ from VASP's by 1.1% on average, in 82 of our bare films.", "On average over the 27 of our bare Al2O3 films that had both, one-shot HSE06 differs from self-consistent HSE06 by 0.2% in the energy for each area, +0.06 eV (+0.8%) in the ionisation energy and -0.01 eV (-0.2%) in the gap."], "doubts": ["Some of these results are doubtful; see the notes after them."], "thickness_at_the_crystal's_density_nm": 1.73, "r²SCAN+rVV10_phase": "Of the 72 bonds that its middle has as cut, it has broken 0, and it has made 0 new. As vectors they lie 0.03 Å from the crystal's. The coordination there is 5.8. So it keeps its phase.", "energies": {"about": "The film's energy over that of its crystal and the gases, for the area of its two faces, so it's their mean. The cell takes up 4 HF, as free molecules at 0 K.", "surface_energy_J_per_m2": {"r²SCAN+rVV10": -0.792, "r²SCAN": -0.884, "PBEsol": -0.739, "LDA": -1.035, "one-shot HSE06": -0.742}, "the_compound's_usual_phase": "α (corundum, R-3c)", "the_film's_energy_over_that_phase's_crystal_and_the_gases_meV_per_cation": {"r²SCAN+rVV10": -120.7, "r²SCAN": -134.7, "PBEsol": -112.7, "LDA": -157.8, "one-shot HSE06": -113.2}, "coverage": "10.24 × (HF taken up) per nm²", "energy_of_the_change_from_the_bare_film_eV": {"for": "each (HF taken up)", "r²SCAN+rVV10": -1.794, "r²SCAN": -1.708, "PBEsol": -1.58, "LDA": -1.866, "one-shot HSE06": -1.516, "methods_agree_on_the_sign": "yes"}}, "r²SCAN+rVV10_stress": {"about": "The film's stress beyond its crystal's, as the mean of its two faces. It's positive where a face would shrink, and x is along the cell's first axis.", "surface_stress_N_per_m": {"xx": -0.13, "yy": -1.14, "xy": 0.88}}, "levels_eV": {"the_top's_vacuum_over_the_bottom's": {"r²SCAN+rVV10": 1.49, "r²SCAN": 1.49, "PBEsol": 1.47, "LDA": 1.51}, "about_the_edges": "Against the vacuum beside each face. The film's own edges are its last filled and first empty levels, wherever in the film they lie. The crystal's edges are those of the bulk, placed by the mean potential at the middle layers' cations, so they leave out surface states and confinement.", "the_film's_own_edges": {"r²SCAN+rVV10": {"top": {"ionisation_energy": 7.29, "electron_affinity": 2.0}, "bottom": {"ionisation_energy": 5.8, "electron_affinity": 0.51}, "gap": 5.3}, "one-shot HSE06": {"top": {"ionisation_energy": 8.16, "electron_affinity": 2.1}, "bottom": {"ionisation_energy": 6.67, "electron_affinity": 0.61}, "gap": 6.06}}, "the_crystal's_edges": {"r²SCAN+rVV10": {"top": {"ionisation_energy": 7.35, "electron_affinity": 0.16}, "bottom": {"ionisation_energy": 5.86, "electron_affinity": -1.33}, "gap": 7.19}, "one-shot HSE06": {"top": {"ionisation_energy": 8.16, "electron_affinity": 0.03}, "bottom": {"ionisation_energy": 6.67, "electron_affinity": -1.46}, "gap": 8.14}}, "change_in_the_crystal's_ionisation_energy_from_the_bare_film_as_the_faces'_mean": {"r²SCAN+rVV10": -0.16, "one-shot HSE06": -0.16, "methods_agree_on_the_sign": "yes"}}, "r²SCAN+rVV10_structure": {"about": "Coordinations are Hoppe's effective ones, with their weighted bond lengths. An anion's charge is Bader's, with its hydrogens'. A face's anions are those down to 1.2 Å under its outer layer of cations. As cut, each layer has cations at more than one height, and the spacings are between the layers' mean heights, not between single planes.", "space_group_within_0.05_A": "P1", "its_cut_leaves_two_like_faces": true, "the_crystal": {"coordination": 5.8, "bond_A": 1.899, "bader_charge_e": 2.52, "anions": ["6 O on 4 cations at 1.91 Å, -1.68 e"]}, "layers_of_cations_from_the_top": {"coordination": [5.0, 5.9, 5.8, 5.8, 5.8, 5.8, 5.8, 5.0], "bond_A": [1.83, 1.9, 1.899, 1.898, 1.898, 1.899, 1.901, 1.827], "bader_charge_e": [2.52, 2.52, 2.52, 2.52, 2.52, 2.52, 2.52, 2.52]}, "spacings_between_them_A": [2.06, 2.227, 2.153, 2.159, 2.153, 2.228, 2.049], "their_changes_from_the_crystal's_percent": [-4.6, 3.1, -0.3, -0.1, -0.3, 3.1, -5.1], "each_face's_anions_and_any_foreign_ones_inside": {"top": ["1 F on 1 cation at 1.73 Å, -0.85 e", "1 F on 3 cations at 1.99 Å, -0.91 e", "2 O on 3 cations at 1.81 Å, -1.65 e", "1 OH2 on 1 cation at 1.94 Å, +0.00 e"], "bottom": ["1 F on 1 cation at 1.73 Å, -0.84 e", "1 F on 3 cations at 1.99 Å, -0.91 e", "2 O on 3 cations at 1.81 Å, -1.65 e", "1 OH2 on 1 cation at 1.92 Å, -0.01 e"]}, "cell_A": [[4.75, 0.0, 0.0], [2.375, 4.113, 0.0], [0.0, 0.0, 34.4]], "fractional_positions": {"H": "0.4553 0.2029 0.7961; 0.4643 0.5293 0.7952; 0.5474 0.4541 0.2293; 0.2426 0.6978 0.2039", "O": "0.6025 0.2890 0.7954; 0.9789 0.3574 0.7309; 0.6562 0.9854 0.7302; 0.6379 0.3363 0.6689; 0.3379 0.0145 0.6684; 0.0274 0.6340 0.6681; 0.6944 0.9986 0.6057; 0.0011 0.3036 0.6057; 0.3062 0.6921 0.6054; 0.9737 0.6645 0.5428; 0.3615 0.9711 0.5428; 0.6677 0.3581 0.5428; 0.3341 0.6378 0.4800; 0.0281 0.3314 0.4800; 0.6404 0.0247 0.4800; 0.6956 0.3041 0.4175; 0.3072 0.9974 0.4171; 0.0009 0.6922 0.4171; 0.9744 0.3614 0.3546; 0.6628 0.9828 0.3545; 0.3645 0.6599 0.3539; 0.0212 0.6439 0.2925; 0.3498 0.0096 0.2923; 0.3631 0.6825 0.2270", "F": "0.2103 0.9064 0.7932; 0.3261 0.6672 0.7284; 0.6755 0.3295 0.2939; 0.8257 0.1258 0.2277", "Al": "0.9308 0.0644 0.7556; 0.3276 0.3167 0.7044; 0.6785 0.6646 0.6960; 0.9989 0.9986 0.6443; 0.3343 0.3328 0.6295; 0.6675 0.6646 0.5813; 0.0013 0.9978 0.5672; 0.3342 0.3312 0.5183; 0.6676 0.6645 0.5045; 0.0005 0.9981 0.4556; 0.3343 0.3313 0.4415; 0.6673 0.6634 0.3933; 0.0028 0.9975 0.3785; 0.3228 0.3323 0.3268; 0.6745 0.6804 0.3184; 0.0706 0.9366 0.2677"}}, "notes_on_the_results": {"doubts": ["The first empty level of the film lies so near the vacuum's that it may be a state of the vacuum."]}, "run_times": ["a crystal's r²SCAN+rVV10 relaxation in VASP, with steps from PET-MAD (10 atoms): 409 s on 8 vCPUs (AMD EPYC).", "a search of the faces with the learned potential PET-MAD, 9 runs (40 to 48 atoms): 109 to 276 s each on 16 vCPUs (AMD EPYC, Intel Xeon).", "a film's r²SCAN+rVV10 relaxation in VASP, with steps from PET-MAD, 4 runs (40 to 48 atoms): 401 to 598 s each on 16 vCPUs (AMD EPYC, Intel Xeon).", "relaxations with the learned potential PET-MAD, 4 runs (40 to 48 atoms): 27 to 37 s each on 8 vCPUs (AMD EPYC).", "a film's single points in VASP, in r²SCAN+rVV10, r²SCAN, PBEsol and the LDA, with Bader's charges by critic2, 2 runs (40 to 48 atoms): 370 to 499 s each on 16 vCPUs (AMD EPYC, Intel Xeon).", "a film's one-shot HSE06 single point in VASP, after one in r²SCAN+rVV10, 2 runs (40 to 48 atoms): 547 to 1,060 s each on 16 vCPUs (AMD EPYC).", "a crystal's single points in VASP, in r²SCAN+rVV10, r²SCAN, PBEsol and the LDA, with Bader's charges by critic2, 2 runs (10 atoms): 139 to 185 s each on 8 vCPUs (AMD EPYC).", "a crystal's one-shot HSE06 single point in VASP, after one in r²SCAN+rVV10 (10 atoms): 135 s on 16 vCPUs (AMD EPYC).", "a crystal's one-shot HSE06 single point in VASP, after one in r²SCAN+rVV10 (10 atoms): 212 s on 8 vCPUs (AMD EPYC).", "a molecule's r²SCAN+rVV10 relaxation in VASP, and its single points in the other functionals (2 atoms): 496 s on 16 vCPUs (AMD EPYC)."]}